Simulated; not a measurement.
{"film": "amorphous In–Zn oxide (In:Zn = 1:2)", "defect": "one added H", "series": "Added H atoms in amorphous In–Zn oxide (In:Zn = 1:2), from site to site", "method": "Plane-wave PAW DFT in our DFT code, at the one k-point (¼, ¼, ¼) and at the film's own fixed lattice. r²SCAN found the structures, with the middle of a smooth cutoff at 330 eV in the searches and then at 540 eV. HSE06, DD-PBE0 and HISS are single points at those structures, at 510 eV. DD-PBE0 has 1/ε∞ = 0.249 of exact exchange, by the film's calculated ε∞, and HISS is a double range-separated hybrid. An even number of electrons was relaxed without spin, and then tested for a lower magnetic state in r²SCAN, but in the hybrids only at saddles with a narrow gap. \"HSE06, relaxed\" is no single point, but has each structure converged again in HSE06. At each charge DFT relaxed starting structures about the site, and for a full shell that stayed there a learned potential proposed more. The lowest form at the site was taken, which needn't be the lowest in the cell. Where hops were searched, it then settled, step by step, into any lower minimum that it reaches with its electrons kept, either over less than 0.2 eV or, if that minimum is no hop away, by a way no higher than its lowest hop. Values are for the settled form unless they say otherwise. H was searched throughout one sphere, of radius 3.5 Å about an O, so its forms lie at different places. At +1 it's a hydroxyl. At −1 it was searched as H⁻ on metal, and separately as a hydroxyl beside two electrons that metals trap within 4.2 Å of the H, and a level takes the lower of those in each method unless it says otherwise. That second search mostly began by drawing two metals together as the O between them made way. It had no learned potential, hops or settling, so how fast its form arises is unknown, and charge 0 wasn't started from it. A hop moves an O or H by over 1.5 Å to another site, or changes what an H is bonded to. It keeps any trapped electrons at every minimum and saddle on its way, and in r²SCAN has a barrier back of at least 0.15 eV. Its barrier is r²SCAN's highest saddle over the start, with no zero-point energy or correction for images. Where it has several, those within 0.1 eV of that one were tested too, and some lower ones, as where its prefactor is large. Its rate adds the waiting time over any of them that lengthens the wait by a quarter or more in some method. An untested one may still be the slowest. A rate is along that one way, and counts no time in any minimum but the start. A hop's end may fall further. A single hop may be undone, so these aren't the activation energies of diffusion. Climbing-image nudged elastic bands (NEBs) ran towards the likeliest neighbouring minima. A saddle was sought at each hump, and any that converged was relaxed down both sides, until saddles, or NEBs with no hump, joined the two ends, or a few rounds had run. The lowest hops found are given, with each sort of end in turn. Rates are from harmonic transition-state theory with quantum modes and no thermal expansion, times Skodje and Truhlar's tunnelling factor for a parabolic barrier. A prefactor is one saddle's rate divided by exp(−barrier/kT), so it includes the zero-point energy, which the barrier leaves out. Every method's rate has r²SCAN's prefactor, in which any other mode within 15 cm⁻¹ of zero counts as 15. The modes are the whole cell's, at the lower cutoff. Structures and charges are r²SCAN's. In, Ga and Zn count as bonded to O within 2.65, 2.35 and 2.5 Å, and to H within 2.45, 2.2 and 2.25. A bond to O is broken or made if it passes that by 0.15 Å on both sides. Coordinates are in Å from the O, the vacant site, the H or the middle of two H.", "film's_making": "The film is modelled by 7 cubic, periodic and stoichiometric cells of 156 atoms, with no surface and no hydrogen of their own. A learned potential cooled each from a melt, at 10 K/ps from 1,900 to 700 K, at no pressure. 1 more of this film's cells was dropped for beginning to crystallise. r²SCAN relaxed the cells to zero pressure, though a cube keeps a shear stress of about 1 GPa, and aged them: it put a vacancy (neutral, and +2) or a proton at each O, or a hydride beside each metal atom, relaxed, undid that and relaxed again, and kept any form that was over 0.04 eV lower with no O–O or metal–metal bond. A wider search can still find lower ones. A sputtered or ALD film isn't made so, and its structure may differ.", "known_errors": "At 34 sites r²SCAN's search was repeated with twice the effort and another seed. Of their 50 lowest barriers, 37 stayed within 0.05 eV. The rest moved by a median of 24%, and three several-fold, mostly as the defect began in another form. At the full cutoff and with opposite finite differences, 12 hops' r²SCAN prefactors moved by 0.08 of a decade (root mean square; 20%), but the harmonic approximation itself wasn't tested. Converged again in cells eight times as large, in r²SCAN at the lower cutoff, 61 barriers moved by 0.10 eV (root mean square; 12% of their mean), and most where the defect rearranges the film widely. Nine more had saddles whose filled level lay over r²SCAN's conduction edge or within 0.3 eV of it, and at least four of those ionised. Even with their electrons kept at the defect, the nine fell by 25% on average (17% in HSE06 at those structures), and two by over 75%. At the same structures, 31 r²SCAN barriers differed in VASP by 0.05 eV (root mean square; 6%). Against the RPA at the same structures, 36 barriers of defects with H were on average 12% lower in r²SCAN, and 7 to 8% in HSE06 and DD-PBE0, while HISS's scattered by 12%. For 24 of bare vacancies, the root mean square difference was 5% in HSE06 and DD-PBE0, 10% in r²SCAN and 14% in HISS. ", "lab_check": "We found no measurement of single hops in a film, or of H⁻'s, so only H⁺'s long-range diffusion was tested. For H⁺ in crystalline In₂O₃, HSE06's diffusivity at 450 °C was 6 times the measured one, within our bar of 30 times, but its activation energy was 44% (0.21 eV) too high, which misses our bar of 25%. In amorphous InGaZnO₄, HSE06's diffusivity (a geometric mean of eight cells) was off from four measured ones by a factor of 12 (from the logarithms' root mean square), within the bar of 30, being about 12 times too low at 100 °C and 19 times too high at 400. Its activation energy was 54% (0.44 eV) over the slope through those four, which misses the bar of 25%, and the other methods' were 46 to 68% over. The search was widened after the first comparison, in which HSE06 had a factor of 14 and 61%. The four are from one study, by way of a later paper's figure, of films rich in H whose ratio we took to be 1:1:1, and don't lie on one line: deuterium's slope up to 200 °C is 0.89 eV, and H's from 300 °C is 1.29. In crystalline ZnO, where we set no bar as measured slopes disagree, HSE06's diffusivity at 300 °C was about 85 times two measured ones, which traps may lower. Models of films' anneals and transistors' drift that were built on like calculations have missed their tests against measurements.", "cell": {"atoms": "In24 Zn48 O84", "side_Å": 12.44, "film's_density_g/cm³": 6.17}, "site": "cell 3, site 80, an O that was chosen at random, apart from its cell's others", "charges": [{"charge": "+1", "start": {"hydrogen_is": "a hydroxyl", "hydrogen": [{"nearest_O_Å": 0.986, "next_O_Å": 1.74, "between_those_O_Å": 2.7, "nearest_O's_metals": "Zn at 1.99 Å (4 O), Zn at 2.03 Å (4 O), Zn at 2.12 Å (6 O)", "Bader_charge_e": 0.59}]}, "search": "21 relaxations at neighbouring places, 44 NEBs and 55 saddles", "hops": [{"hop": "the proton moves to another O", "saddles_on_the_way": 2, "at_the_highest": "H turns on its O", "H_moves_Å": [2.79], "film's_change": {"furthest_move": "O by 0.49 Å", "bonds_broken": "1 In–O and 1 Zn–O", "bonds_made": "1 In–O"}, "saddle": {"its_unstable_mode_moves_most": "H", "hydrogen": [{"nearest_O_Å": 0.962, "next_O_Å": 1.99, "between_those_O_Å": 2.8, "nearest_O's_metals": "Zn at 1.92 Å (4 O), Zn at 1.95 Å (4 O)", "Bader_charge_e": 0.56}], "atoms_within_3.5_Å_of_the_moving_H_xyz": "H 0.00 0.00 0.00; O 0.54 -0.54 -0.59; O -1.73 -0.05 0.99; Zn -0.02 -0.39 2.10; In -1.92 0.87 -1.05; O 0.58 1.96 1.46; Zn 2.45 -0.53 -0.39; O 0.00 2.06 -1.56; Zn -0.13 -1.82 -1.91; O -1.97 -1.48 -1.47; O -0.21 -2.41 1.69; Zn 0.90 0.85 -2.81; In -2.17 -2.14 0.61; O 1.89 -0.69 2.49; O 2.99 1.24 0.24; In 1.62 2.88 -0.29; O -2.41 2.45 0.32; O 2.61 -0.13 -2.30", "imaginary_wavenumber_cm⁻¹": 334}, "end": {"hydrogen_is": "a hydroxyl", "hydrogen": [{"nearest_O_Å": 1.0, "next_O_Å": 1.72, "between_those_O_Å": 2.7, "nearest_O's_metals": "In at 2.25 Å (5 O), In at 2.35 Å (6 O), In at 2.44 Å (5 O)", "Bader_charge_e": 0.59}]}, "end_over_the_start_eV": {"r²SCAN": 0.3, "HSE06": 0.32, "DD-PBE0": 0.32, "HISS": 0.32, "HSE06, relaxed": 0.32}, "barrier_eV": {"r²SCAN": 0.48, "HSE06": 0.5, "DD-PBE0": 0.5, "HISS": 0.49, "HSE06, relaxed": 0.5}, "barrier's_range_across_methods": {"eV": 0.03, "percent_of_their_mean": 5}, "zero-point_change_eV": -0.02, "other_saddles_that_slow_it": [{"over_r²SCAN's_highest_eV": {"r²SCAN": -0.13, "HSE06": -0.13, "DD-PBE0": -0.12, "HISS": -0.09}, "imaginary_wavenumber_cm⁻¹": 419, "zero-point_change_eV": -0.11, "prefactor_THz": {"100 °C": 50.0, "250 °C": 21.0, "400 °C": 13.0}}], "rates": {"100 °C": {"prefactor_THz": 24.0, "log10_of_the_rate_per_second": {"r²SCAN": 6.9, "HSE06": 6.6, "DD-PBE0": 6.6, "HISS": 6.8, "HSE06, relaxed": 6.6}, "range_in_decades": 0.4, "H's_rate_over_D's": 1.4}, "250 °C": {"prefactor_THz": 24.0, "log10_of_the_rate_per_second": {"r²SCAN": 8.8, "HSE06": 8.5, "DD-PBE0": 8.5, "HISS": 8.6, "HSE06, relaxed": 8.5}, "range_in_decades": 0.3, "H's_rate_over_D's": 1.3}, "400 °C": {"prefactor_THz": 25.0, "log10_of_the_rate_per_second": {"r²SCAN": 9.7, "HSE06": 9.5, "DD-PBE0": 9.5, "HISS": 9.6, "HSE06, relaxed": 9.5}, "range_in_decades": 0.2, "H's_rate_over_D's": 1.3}}, "notes": ["Its rates, and H's over D's (in r²SCAN), count the other saddle given too, while the barrier and the prefactor beside them are those of r²SCAN's highest alone. A height over it is from single points at both saddles, as the search left them, with spin tested only at a narrow gap. Relaxed HSE06 takes HSE06's."]}, {"hop": "the proton moves to another O", "saddles_on_the_way": 1, "H_moves_Å": [1.75], "film's_change": {"furthest_move": "In by 0.38 Å", "bonds_broken": "1 In–O", "bonds_made": "1 In–O"}, "saddle": {"its_unstable_mode_moves_most": "H", "hydrogen": [{"nearest_O_Å": 1.21, "next_O_Å": 1.27, "between_those_O_Å": 2.47, "nearest_O's_metals": "Zn at 2.01 Å (4 O), Zn at 2.13 Å (4 O), Zn at 2.16 Å (5 O), In at 2.42 Å (7 O)", "Bader_charge_e": 0.59}], "atoms_within_3.5_Å_of_the_moving_H_xyz": "H 0.00 0.00 0.00; O -0.12 -1.05 -0.59; O 0.12 0.92 0.87; Zn -0.54 -1.40 1.50; O -0.32 1.27 -2.02; Zn 1.85 -1.41 -0.77; In 1.28 2.05 -0.77; O 2.57 0.35 -0.18; In -2.24 -0.14 -1.31; In 1.94 0.36 1.89; O -2.49 -1.05 0.73; O 1.39 -1.63 2.10; O -2.78 1.50 -0.06; Zn 0.45 0.02 -3.26; Zn -0.44 -2.54 -2.09; In -2.65 0.71 2.00; Zn 0.26 2.64 2.22", "imaginary_wavenumber_cm⁻¹": 1120}, "end": {"hydrogen_is": "a hydroxyl", "hydrogen": [{"nearest_O_Å": 0.975, "next_O_Å": 2.1, "between_those_O_Å": 3.05, "nearest_O's_metals": "Zn at 2.16 Å (5 O), In at 2.23 Å (5 O), Zn at 2.36 Å (5 O), In at 2.59 Å (6 O)", "Bader_charge_e": 0.58}]}, "end_over_the_start_eV": {"r²SCAN": 0.06, "HSE06": 0.08, "DD-PBE0": 0.07, "HISS": 0.07, "HSE06, relaxed": 0.08}, "barrier_eV": {"r²SCAN": 0.56, "HSE06": 0.62, "DD-PBE0": 0.62, "HISS": 0.72, "HSE06, relaxed": 0.62}, "barrier's_range_across_methods": {"eV": 0.16, "percent_of_their_mean": 25}, "zero-point_change_eV": -0.16, "rates": {"100 °C": {"prefactor_THz": 2500.0, "log10_of_the_rate_per_second": {"r²SCAN": 7.8, "HSE06": 7.0, "DD-PBE0": 7.0, "HISS": 5.7, "HSE06, relaxed": 7.0}, "range_in_decades": 2.1, "H's_rate_over_D's": 6.2}, "250 °C": {"prefactor_THz": 490.0, "log10_of_the_rate_per_second": {"r²SCAN": 9.3, "HSE06": 8.7, "DD-PBE0": 8.7, "HISS": 7.8, "HSE06, relaxed": 8.7}, "range_in_decades": 1.5, "H's_rate_over_D's": 3.3}, "400 °C": {"prefactor_THz": 230.0, "log10_of_the_rate_per_second": {"r²SCAN": 10.1, "HSE06": 9.7, "DD-PBE0": 9.7, "HISS": 9.0, "HSE06, relaxed": 9.7}, "range_in_decades": 1.2, "H's_rate_over_D's": 2.5}}}, {"hop": "the proton moves to another O", "saddles_on_the_way": 3, "H_moves_Å": [3.05], "film's_change": {"furthest_move": "Zn by 1.13 Å", "move_over_0.5_Å": "5 Zn, 3 O and 1 In", "bonds_broken": "1 In–O and 5 Zn–O", "bonds_made": "2 In–O and 3 Zn–O"}, "saddle": {"its_unstable_mode_moves_most": "H", "hydrogen": [{"nearest_O_Å": 1.205, "next_O_Å": 1.21, "between_those_O_Å": 2.42, "nearest_O's_metals": "Zn at 1.86 Å (3 O), Zn at 1.96 Å (4 O), Zn at 1.99 Å (4 O)", "Bader_charge_e": 0.61}], "atoms_within_3.5_Å_of_the_moving_H_xyz": "H 0.00 0.00 0.00; O -0.88 0.79 -0.24; O 0.95 -0.70 0.28; Zn 0.48 2.00 -0.61; Zn 0.93 -1.86 -1.37; Zn -1.58 1.20 1.58; In 0.05 -1.40 2.13; Zn -1.84 0.09 -1.80; O -0.59 -1.22 -2.37; O -2.03 -0.75 1.78; O 0.10 1.20 2.55; Zn 2.84 -0.06 0.10; O 0.75 1.92 -2.44", "imaginary_wavenumber_cm⁻¹": 581}, "end": {"hydrogen_is": "a hydroxyl", "hydrogen": [{"nearest_O_Å": 1.086, "next_O_Å": 1.35, "between_those_O_Å": 2.43, "nearest_O's_metals": "Zn at 2.00 Å (4 O), Zn at 2.03 Å (4 O), In at 2.20 Å (6 O)", "Bader_charge_e": 0.63}]}, "end_over_the_start_eV": {"r²SCAN": 0.65, "HSE06": 0.57, "DD-PBE0": 0.58, "HISS": 0.44}, "barrier_eV": {"r²SCAN": 0.81, "HSE06": 0.78, "DD-PBE0": 0.79, "HISS": 0.71, "HSE06, relaxed": 0.78}, "barrier's_range_across_methods": {"eV": 0.1, "percent_of_their_mean": 13}, "zero-point_change_eV": -0.06, "other_saddles_that_slow_it": [{"over_r²SCAN's_highest_eV": {"r²SCAN": -0.02, "HSE06": -0.02, "DD-PBE0": -0.02, "HISS": -0.04}, "imaginary_wavenumber_cm⁻¹": 45, "zero-point_change_eV": 0.03, "prefactor_THz": {"100 °C": 1.9, "250 °C": 2.1, "400 °C": 2.1}}], "rates": {"100 °C": {"prefactor_THz": 48.0, "log10_of_the_rate_per_second": {"r²SCAN": 1.6, "HSE06": 2.0, "DD-PBE0": 1.9, "HISS": 3.3, "HSE06, relaxed": 2.0}, "range_in_decades": 1.7, "H's_rate_over_D's": 1.4}, "250 °C": {"prefactor_THz": 25.0, "log10_of_the_rate_per_second": {"r²SCAN": 4.6, "HSE06": 4.9, "DD-PBE0": 4.9, "HISS": 5.9, "HSE06, relaxed": 5.0}, "range_in_decades": 1.2, "H's_rate_over_D's": 1.3}, "400 °C": {"prefactor_THz": 17.0, "log10_of_the_rate_per_second": {"r²SCAN": 6.3, "HSE06": 6.5, "DD-PBE0": 6.5, "HISS": 7.3, "HSE06, relaxed": 6.6}, "range_in_decades": 0.9, "H's_rate_over_D's": 1.3}}, "notes": ["At the end, relaxing in HSE06 led to another structure, with a move of 0.7 Å, so that has no value.", "Its rates, and H's over D's (in r²SCAN), count the other saddle given too, while the barrier and the prefactor beside them are those of r²SCAN's highest alone. A height over it is from single points at both saddles, as the search left them, with spin tested only at a narrow gap. Relaxed HSE06 takes HSE06's."]}]}, {"charge": "−1", "start": {"hydrogen_is": "H on metal", "hydrogen": [{"nearest_O_Å": 2.391, "its_metals": "Zn at 1.66 Å (3 O), Zn at 1.72 Å (5 O)", "Bader_charge_e": -0.41}]}, "search": "22 relaxations at neighbouring places, 13 NEBs and 18 saddles", "ionising": "It can give electrons to the conduction band, as it becomes a hydroxyl. In r²SCAN the lowest such way found has its top 0.87 eV over the start. That is only an upper bound, and has no rate, since the band lies well over its true edge at this k-point. That way is lower than any hop that was found at this charge, so in r²SCAN it would probably ionise first.", "hops": [{"hop": "H moves among the metals", "saddles_on_the_way": 1, "H_moves_Å": [4.41], "film's_change": {"furthest_move": "O by 1.71 Å", "move_over_0.5_Å": "1 O, 1 Zn and 1 In", "bonds_broken": "2 Zn–O", "bonds_made": "1 In–O and 3 Zn–O"}, "saddle": {"its_unstable_mode_moves_most": "O", "hydrogen": [{"nearest_O_Å": 2.206, "its_metals": "Zn at 1.67 Å (3 O), Zn at 1.68 Å (4 O)", "Bader_charge_e": -0.41}], "moving_O's_metals": "Zn at 1.90 Å (5 O), Zn at 1.95 Å (5 O), Zn at 1.96 Å (4 O)", "atoms_within_3.5_Å_of_the_moving_O_xyz": "O 0.00 0.00 0.00; Zn -0.41 1.83 -0.28; Zn -0.01 -1.40 -1.36; Zn -0.14 -1.10 1.61; H 1.43 -1.66 1.72; O -0.24 -2.83 0.19; O -2.00 1.11 -1.74; Zn 1.66 1.40 1.90; O -0.33 2.31 1.79; Zn -3.05 0.08 -0.54; Zn 2.78 -1.09 0.92; O 0.66 0.08 3.06; O 0.67 0.08 -3.08; O 0.80 2.95 -1.32; O 1.69 -2.36 -1.80", "imaginary_wavenumber_cm⁻¹": 73}, "end": {"hydrogen_is": "H on metal", "hydrogen": [{"nearest_O_Å": 2.746, "its_metals": "Zn at 1.74 Å (4 O), Zn at 1.76 Å (3 O)", "Bader_charge_e": -0.46}]}, "end_over_the_start_eV": {"r²SCAN": 0.07, "HSE06": 0.2, "DD-PBE0": 0.2, "HISS": 0.43, "HSE06, relaxed": 0.2}, "barrier_eV": {"r²SCAN": 1.35, "HSE06": 1.45, "DD-PBE0": 1.46, "HISS": 1.68, "HSE06, relaxed": 1.46}, "barrier's_range_across_methods": {"eV": 0.33, "percent_of_their_mean": 22}, "zero-point_change_eV": -0.07, "rates": {"100 °C": {"prefactor_THz": 280.0, "log10_of_the_rate_per_second": {"HSE06": -5.2, "DD-PBE0": -5.3, "HISS": -8.3, "HSE06, relaxed": -5.3}, "range_in_decades": 3.1, "H's_rate_over_D's": 1.0}, "250 °C": {"prefactor_THz": 220.0, "log10_of_the_rate_per_second": {"HSE06": 0.4, "DD-PBE0": 0.3, "HISS": -1.8, "HSE06, relaxed": 0.3}, "range_in_decades": 2.2, "H's_rate_over_D's": 1.0}, "400 °C": {"prefactor_THz": 200.0, "log10_of_the_rate_per_second": {"HSE06": 3.4, "DD-PBE0": 3.4, "HISS": 1.7, "HSE06, relaxed": 3.4}, "range_in_decades": 1.7, "H's_rate_over_D's": 1.0}}, "notes": ["At the saddle, in r²SCAN, the highest filled level lies over the conduction edge or within 0.3 eV of it, so in a larger cell the band may take its electrons."]}, {"hop": "H moves among the metals", "saddles_on_the_way": 1, "at_the_highest": "a rearrangement on the way", "H_moves_Å": [2.75], "film's_change": {"furthest_move": "O by 1.48 Å", "move_over_0.5_Å": "2 O and 1 Zn", "bonds_broken": "2 Zn–O", "bonds_made": "2 In–O and 3 Zn–O"}, "saddle": {"its_unstable_mode_moves_most": "O", "hydrogen": [{"nearest_O_Å": 2.278, "its_metals": "Zn at 1.70 Å (4 O), Zn at 1.85 Å (4 O), Zn at 1.97 Å (4 O)", "Bader_charge_e": -0.45}], "moving_O's_metals": "Zn at 1.91 Å (5 O), Zn at 1.93 Å (4 O), Zn at 1.93 Å (4 O)", "atoms_within_3.5_Å_of_the_moving_O_xyz": "O 0.00 0.00 0.00; Zn -0.23 1.87 -0.34; Zn 0.27 -1.21 -1.47; Zn -0.08 -1.08 1.60; Zn -2.71 0.08 -0.47; O -1.85 1.20 -1.73; O 0.05 -2.75 0.56; O -0.09 2.30 1.79; H 2.51 0.55 -1.60; Zn 1.90 1.46 1.86; O 0.98 -0.03 2.88; O 0.69 0.06 -3.11; O 1.04 2.96 -1.31; O 1.92 -2.27 -1.68; O -1.37 -1.77 -2.61; O -3.02 -1.68 0.20", "imaginary_wavenumber_cm⁻¹": 97}, "end": {"hydrogen_is": "H on metal", "hydrogen": [{"nearest_O_Å": 2.34, "its_metals": "Zn at 1.62 Å (3 O), Zn at 1.83 Å (4 O), Zn at 2.05 Å (4 O)", "Bader_charge_e": -0.44}]}, "end_over_the_start_eV": {"r²SCAN": 1.11, "HSE06": 1.25, "DD-PBE0": 1.25, "HISS": 1.54, "HSE06, relaxed": 1.26}, "barrier_eV": {"r²SCAN": 1.51, "HSE06": 1.57, "DD-PBE0": 1.58, "HISS": 1.73, "HSE06, relaxed": 1.57}, "barrier's_range_across_methods": {"eV": 0.22, "percent_of_their_mean": 14}, "zero-point_change_eV": -0.05, "rates": {"100 °C": {"prefactor_THz": 77.0, "log10_of_the_rate_per_second": {"HSE06": -7.3, "DD-PBE0": -7.4, "HISS": -9.4, "HSE06, relaxed": -7.3}, "range_in_decades": 2.1, "H's_rate_over_D's": 1.1}, "250 °C": {"prefactor_THz": 66.0, "log10_of_the_rate_per_second": {"HSE06": -1.3, "DD-PBE0": -1.4, "HISS": -2.8, "HSE06, relaxed": -1.3}, "range_in_decades": 1.5, "H's_rate_over_D's": 1.1}, "400 °C": {"prefactor_THz": 61.0, "log10_of_the_rate_per_second": {"HSE06": 2.0, "DD-PBE0": 2.0, "HISS": 0.9, "HSE06, relaxed": 2.0}, "range_in_decades": 1.2, "H's_rate_over_D's": 1.0}}, "notes": ["At the saddle, in r²SCAN, the highest filled level lies over the conduction edge or within 0.3 eV of it, so in a larger cell the band may take its electrons.", "At the end, in r²SCAN, the highest filled level lies over the conduction edge or within 0.3 eV of it, so in a larger cell the band may take its electrons."]}]}], "note_on_the_runs": "A run of rough relaxations has up to four, with the time of all and the steps of the longest.", "run_times": ["rough r²SCAN relaxations of a search, in our DFT code, 13 runs (157 atoms): 60 to 353 s each on 8 vCPUs (AMD EPYC).", "rough r²SCAN bands, with their saddles and descents, in our DFT code, 57 runs (157 atoms): 99 to 1,844 s each on 8 vCPUs (AMD EPYC, Intel Xeon).", "r²SCAN saddle search and single point, in our DFT code, 6 runs (157 atoms): 153 to 484 s each on 8 vCPUs (AMD EPYC, Intel Xeon).", "single points in HSE06, DD-PBE0, HISS, with the search for lower states, in our DFT code, 6 runs (157 atoms): 530 to 5,446 s each on 16 vCPUs (AMD EPYC, Intel Xeon).", "HSE06 saddle search and single point, in our DFT code, 5 runs (157 atoms): 625 to 1,576 s each on 16 vCPUs (AMD EPYC, Intel Xeon).", "r²SCAN relaxation and single point, in our DFT code, 5 runs (157 atoms): 134 to 217 s each on 8 vCPUs (AMD EPYC, Intel Xeon).", "HSE06 relaxation and single point, in our DFT code, 4 runs (157 atoms): 376 to 476 s each on 16 vCPUs (AMD EPYC).", "the whole cell's rough r²SCAN force constants, by finite differences, in our DFT code, 7 runs (157 atoms): 8,228 to 17,471 s each on 4 vCPUs (AMD EPYC, Intel Xeon).", "single points in HSE06, DD-PBE0, HISS, with the search for lower states, in our DFT code, 4 runs (157 atoms): 37 to 90 s each on one H100.", "HSE06 relaxation and single point, in our DFT code (157 atoms): 23 s on one H100.", "the whole cell's rough r²SCAN force constants, by finite differences, in our DFT code, 2 runs (157 atoms): 188 to 201 s each on one H100.", "single points in r²SCAN, HSE06, DD-PBE0, HISS, with the search for lower states, in our DFT code, 4 runs (157 atoms): 37 to 61 s each on one H100."]}